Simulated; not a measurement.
{"material": "amorphous SiO₂/largely crystalline HfO₂ with an oxide layer of 75% Li and 25% Ca", "family": "dipole layers between amorphous silica and largely crystalline hafnia", "design": {"dopant": "Li", "codopant": "Ca", "share": 25}, "added_cations_1e14_per_cm2": {"Ca": 1.81, "Li": 5.44}, "method": "Learned potentials made this structure. NEP89 quenched the two films, and PET-MAD relaxed them, and then, with every mass set to 25 u, melted the middle of the stack at 5000 K, held it at 3200 K for 4.5 ps, cooled it to 1400 K in 9 ps and then to 100 K, and relaxed it. r²SCAN at 500 eV (PAW, Γ point, dipole correction) then relaxed it for up to 12 steps, towards 0.12 eV/Å. Atoms tagged 0 stayed where the potentials put them, and those tagged 2 moved as one body. The undoped stacks' and crystalline oxides' values were calculated beforehand in the DFT code, with the same PAW files. A threshold shift is the vacuum step of a blank, which is the same stack with a layer of HfO₂, less this stack's.", "check_against_measurements": "This method missed its check: for six elements, differences between mean shifts were 0.32 V off, where 0.25 was allowed and predicting no change gives 0.44. That supports a large change's direction, and not its size. The other quantities are unchecked. No measured shift was compared for Ca. No measured shift was compared for Li.", "limits": "There is no silicon channel, gate metal or fixed charge, and the layer was put at the interface by hand. The potentials have no explicit long-range electrostatics. PET-MAD's energies favour large dipoles more than r²SCAN's do, so it probably exaggerates differences between layers. The slab's free faces can set its gap. The melt's height is fixed by an assumed volume for each oxide, which the added thickness mostly repeats.", "note": "This is one small glass. Its step scatters from glass to glass by 0.6 to 1.2 V, depending on the layer, so only the mean of many is a prediction. A state's shares are as the DFT code divides it among the atoms, and another division would give other shares.", "zero_of_the_shifts": "The blank only adds HfO₂ to HfO₂, which should shift nothing, yet its vacuum step lies 0.26 ± 0.05 V from that of the stack with no layer, for an unknown cause. So the zero of these shifts is unsure by about that much, and those from the blank were mostly more negative than the measured ones.", "threshold_shift_of_all_cells_V": {"mean": -0.872, "standard_error": 0.086, "cells": 127, "mean_from_the_stack_with_no_layer": -0.613}, "r2SCAN": {"vacuum_step_hafnia_less_silica_eV": -0.613, "slab_gap_eV": 4.457, "highest_filled_state_shares": {"O": 0.95, "Si": 0.0, "Hf": 0.04, "Li": 0.01, "Ca": 0.01}, "lowest_empty_state_shares": {"O": 0.41, "Si": 0.01, "Hf": 0.58, "Li": 0.01, "Ca": 0.0}, "threshold_shift_V": -1.216, "largest_force_left_eV_per_angstrom": 0.049, "dopants": {"Ca": {"effective_coordination_number": 4.91, "oxygen_bond_angstrom": 2.354, "share_of_its_oxygens_on_Si": 0.6, "share_of_its_oxygens_on_Hf": 0.4}, "Li": {"effective_coordination_number": 3.05, "oxygen_bond_angstrom": 1.958, "share_of_its_oxygens_on_Si": 0.53, "share_of_its_oxygens_on_Hf": 0.58}}, "Si_O_Si_bridges": 41, "oxygens_on_one_Si": 14, "O_O_bonds": 0}, "structure_from_the_learned_potentials": {"cell_angstrom": [10.5, 10.5, 28.0], "elements": "O O Si O O Si O O O O Si Si O Si O O Si Si Si O Si O O O Si Si O O O O Si Si O O O O Si O O O O O Si O Si Si O Si O O O O Si O O O O O O O O Si O Si Si Si O O Si O O O O O Hf O O O O O O Hf Hf Hf Hf O Hf Hf O O O O O O O Hf O Hf O O O O O O Hf O Hf Hf O O Hf O Hf O O O O O Hf Hf Hf O O Hf O O O Hf O O O Hf Hf O O Hf O O O O Hf Hf O O Li O O O Li Li O Li Li O Ca Li Ca", "tags": "1001110011011110011100101001010001101000000101000011000101100111111101012112212121111221111122222121122112221122212211111111222211122122121122221111111111111", "positions_angstrom": [[7.738, 5.781, 10.834], [4.109, 6.675, 7.596], [1.584, 4.051, 8.119], [0.024, 10.474, 13.014], [10.18, 7.955, 12.385], [0.655, 6.824, 11.76], [2.352, 7.379, 5.842], [8.678, 5.124, 7.736], [6.069, 3.698, 11.085], [8.862, 3.611, 9.855], [1.629, 8.667, 6.563], [9.169, 5.745, 16.325], [0.998, 1.991, 11.454], [1.912, 8.824, 9.789], [6.242, 8.833, 11.761], [1.655, 8.47, 8.189], [7.398, 9.168, 8.652], [4.249, 7.848, 14.316], [10.09, 8.986, 13.636], [1.529, 6.23, 12.984], [3.836, 0.393, 6.421], [2.869, 3.189, 7.651], [5.824, 7.362, 13.902], [0.127, 3.354, 7.955], [5.404, 7.603, 12.288], [7.943, 5.652, 6.372], [7.91, 9.407, 5.552], [1.102, 9.986, 10.63], [6.96, 10.434, 7.732], [3.868, 8.008, 12.708], [5.672, 6.67, 8.015], [6.789, 10.482, 6.111], [5.194, 10.15, 5.871], [3.266, 1.715, 10.293], [7.105, 0.892, 12.27], [5.534, 3.272, 6.777], [1.209, 0.451, 11.971], [0.074, 8.82, 6.075], [6.182, 8.06, 8.711], [6.534, 6.389, 6.684], [7.602, 4.289, 5.5], [2.514, 9.981, 6.169], [3.943, 3.288, 6.421], [3.425, 9.433, 9.868], [9.007, 8.393, 6.278], [6.7, 10.281, 11.195], [3.984, 0.674, 8.026], [2.973, 6.073, 6.59], [8.116, 2.613, 7.402], [3.692, 1.853, 5.667], [10.31, 5.662, 11.021], [1.811, 3.997, 9.753], [9.042, 3.619, 8.25], [3.614, 4.779, 5.767], [7.008, 1.477, 5.467], [5.262, 6.254, 11.415], [8.846, 6.849, 5.725], [1.664, 7.446, 10.616], [2.619, 0.421, 12.828], [8.65, 8.45, 7.876], [5.913, 5.393, 8.984], [4.002, 0.432, 9.609], [9.95, 4.551, 17.173], [8.978, 4.742, 11.097], [2.246, 2.909, 10.886], [6.244, 5.187, 10.575], [4.278, 9.308, 15.021], [8.638, 9.156, 14.264], [7.038, 2.917, 6.236], [7.794, 9.815, 10.073], [1.665, 5.462, 7.341], [3.085, 3.645, 12.029], [0.439, 5.945, 22.527], [9.204, 2.394, 18.858], [1.404, 6.334, 15.061], [8.079, 7.687, 20.518], [5.358, 0.691, 20.713], [4.148, 7.755, 17.065], [8.123, 2.435, 22.473], [9.32, 0.219, 16.705], [0.433, 2.446, 22.532], [2.597, 0.855, 18.438], [2.718, 7.759, 18.389], [8.233, 4.195, 18.432], [5.31, 6.038, 17.322], [0.432, 9.448, 22.534], [6.831, 4.186, 22.1], [7.855, 7.618, 18.469], [9.34, 9.215, 18.766], [1.59, 1.286, 15.558], [6.529, 7.78, 16.776], [4.454, 2.149, 14.755], [8.079, 4.184, 20.515], [8.123, 9.432, 22.479], [5.358, 4.191, 20.71], [1.581, 7.697, 22.104], [0.108, 0.693, 20.716], [5.337, 9.462, 17.241], [2.829, 7.702, 20.517], [4.147, 2.302, 18.748], [8.788, 3.846, 12.374], [8.079, 0.683, 20.52], [5.358, 7.694, 20.712], [1.751, 4.402, 15.5], [3.203, 0.628, 14.773], [0.106, 7.696, 20.717], [4.243, 2.442, 20.999], [6.829, 7.687, 22.103], [1.51, 2.415, 18.055], [9.55, 2.662, 15.143], [1.579, 0.696, 22.107], [8.128, 5.931, 22.473], [9.494, 2.44, 21.002], [6.515, 0.618, 16.593], [5.682, 2.439, 22.527], [2.874, 9.448, 22.478], [3.902, 0.595, 16.857], [1.357, 7.173, 17.006], [5.198, 2.31, 16.98], [10.421, 9.04, 16.944], [0.592, 2.935, 16.264], [9.871, 5.811, 14.877], [3.997, 9.475, 18.88], [8.038, 0.725, 18.204], [2.83, 4.194, 20.514], [2.88, 5.946, 22.468], [2.877, 2.449, 22.476], [9.496, 5.94, 21.001], [3.45, 6.599, 14.917], [0.618, 8.545, 14.874], [3.789, 5.978, 18.769], [9.492, 9.443, 21.005], [6.828, 0.686, 22.105], [6.802, 9.544, 18.623], [5.686, 5.94, 22.524], [4.246, 5.943, 20.996], [9.115, 6.02, 18.99], [0.108, 4.191, 20.716], [1.535, 9.609, 18.005], [6.573, 5.932, 18.79], [1.584, 4.194, 22.102], [4.242, 9.443, 21.003], [5.681, 9.439, 22.531], [2.829, 0.7, 20.521], [7.726, 2.6, 11.442], [4.8, 4.241, 16.574], [7.646, 5.22, 16.561], [5.434, 0.472, 10.382], [2.819, 3.982, 18.67], [9.425, 4.102, 13.988], [9.161, 7.365, 16.796], [7.405, 7.931, 14.971], [3.601, 4.041, 15.072], [6.887, 2.65, 17.997], [8.402, 0.902, 14.507], [3.148, 5.532, 12.076], [4.872, 2.258, 12.195]]}, "structure_after_r2SCAN": {"cell_angstrom": [10.5, 10.5, 28.0], "elements": "O O Si O O Si O O O O Si Si O Si O O Si Si Si O Si O O O Si Si O O O O Si Si O O O O Si O O O O O Si O Si Si O Si O O O O Si O O O O O O O O Si O Si Si Si O O Si O O O O O Hf O O O O O O Hf Hf Hf Hf O Hf Hf O O O O O O O Hf O Hf O O O O O O Hf O Hf Hf O O Hf O Hf O O O O O Hf Hf Hf O O Hf O O O Hf O O O Hf Hf O O Hf O O O O Hf Hf O O Li O O O Li Li O Li Li O Ca Li Ca", "tags": "1001110011011110011100101001010001101000000101000011000101100111111101012112212121111221111122222121122112221122212211111111222211122122121122221111111111111", "positions_angstrom": [[7.645, 5.732, 10.89], [4.109, 6.675, 7.596], [1.584, 4.051, 8.119], [-0.226, 10.398, 12.825], [9.984, 7.879, 12.192], [0.506, 6.771, 11.617], [2.352, 7.379, 5.842], [8.678, 5.124, 7.736], [5.994, 3.636, 11.054], [8.768, 3.565, 9.824], [1.629, 8.667, 6.563], [8.911, 5.582, 16.121], [0.857, 1.958, 11.348], [1.826, 8.82, 9.77], [6.047, 8.783, 11.685], [1.655, 8.47, 8.189], [7.398, 9.168, 8.652], [4.007, 7.671, 14.172], [9.853, 8.905, 13.444], [1.339, 6.135, 12.838], [3.836, 0.393, 6.421], [2.869, 3.189, 7.651], [5.604, 7.253, 13.786], [0.127, 3.354, 7.955], [5.219, 7.532, 12.18], [7.943, 5.652, 6.372], [7.91, 9.407, 5.552], [0.908, 9.975, 10.464], [6.96, 10.434, 7.732], [3.657, 7.866, 12.559], [5.672, 6.67, 8.015], [6.789, 10.482, 6.111], [5.194, 10.15, 5.871], [3.189, 1.702, 10.28], [6.952, 0.826, 12.272], [5.534, 3.272, 6.777], [0.983, 0.396, 11.832], [0.074, 8.82, 6.075], [6.182, 8.06, 8.711], [6.534, 6.389, 6.684], [7.602, 4.289, 5.5], [2.514, 9.981, 6.169], [3.943, 3.288, 6.421], [3.326, 9.447, 9.907], [9.007, 8.393, 6.278], [6.586, 10.222, 11.177], [3.984, 0.674, 8.026], [2.973, 6.073, 6.59], [8.116, 2.613, 7.402], [3.692, 1.853, 5.667], [10.209, 5.604, 10.841], [1.809, 3.998, 9.754], [9.042, 3.619, 8.25], [3.614, 4.779, 5.767], [7.008, 1.477, 5.467], [5.123, 6.176, 11.324], [8.846, 6.849, 5.725], [1.567, 7.429, 10.555], [2.385, 0.264, 12.662], [8.65, 8.45, 7.876], [5.913, 5.393, 8.984], [3.926, 0.422, 9.604], [9.695, 4.393, 16.967], [8.894, 4.688, 11.058], [2.149, 2.869, 10.885], [6.171, 5.131, 10.567], [4.003, 9.143, 14.841], [8.384, 9.021, 14.047], [7.038, 2.917, 6.236], [7.737, 9.79, 10.1], [1.665, 5.462, 7.341], [2.958, 3.565, 12.078], [0.092, 5.75, 22.274], [8.885, 2.202, 18.598], [1.155, 6.124, 14.887], [7.732, 7.491, 20.265], [5.012, 0.496, 20.46], [3.81, 7.595, 16.834], [7.776, 2.239, 22.219], [9.02, 0.04, 16.501], [0.086, 2.25, 22.279], [2.279, 0.668, 18.199], [2.388, 7.583, 18.155], [7.918, 4.007, 18.172], [4.952, 5.85, 17.069], [0.085, 9.252, 22.28], [6.484, 3.99, 21.847], [7.517, 7.422, 18.223], [9.013, 9.015, 18.529], [1.324, 1.116, 15.38], [6.198, 7.586, 16.553], [4.214, 1.946, 14.547], [7.732, 3.988, 20.261], [7.776, 9.236, 22.225], [5.011, 3.996, 20.457], [1.234, 7.501, 21.851], [-0.238, 0.498, 20.463], [5.024, 9.28, 17.024], [2.482, 7.507, 20.264], [3.815, 2.13, 18.506], [8.732, 3.753, 12.301], [7.732, 0.487, 20.267], [5.011, 7.499, 20.459], [1.475, 4.196, 15.291], [2.936, 0.45, 14.593], [-0.241, 7.5, 20.464], [3.896, 2.246, 20.746], [6.482, 7.491, 21.85], [1.18, 2.231, 17.877], [9.212, 2.469, 15.042], [1.232, 0.5, 21.854], [7.781, 5.735, 22.22], [9.147, 2.245, 20.748], [6.23, 0.43, 16.352], [5.335, 2.244, 22.274], [2.528, 9.252, 22.224], [3.615, 0.414, 16.645], [1.028, 6.976, 16.788], [4.892, 2.14, 16.756], [10.11, 8.866, 16.718], [0.298, 2.744, 16.089], [9.636, 5.662, 14.683], [3.669, 9.292, 18.644], [7.722, 0.541, 17.977], [2.483, 3.998, 20.261], [2.533, 5.751, 22.215], [2.53, 2.254, 22.222], [9.149, 5.744, 20.748], [3.232, 6.384, 14.728], [0.36, 8.447, 14.681], [3.447, 5.78, 18.504], [9.145, 9.247, 20.751], [6.481, 0.491, 21.851], [6.478, 9.353, 18.398], [5.339, 5.744, 22.271], [3.9, 5.747, 20.742], [8.783, 5.839, 18.727], [-0.239, 3.995, 20.463], [1.225, 9.423, 17.768], [6.247, 5.714, 18.503], [1.237, 3.998, 21.849], [3.895, 9.248, 20.749], [5.334, 9.244, 22.277], [2.482, 0.505, 20.267], [7.665, 2.513, 11.388], [4.502, 4.052, 16.301], [7.396, 5.023, 16.286], [5.365, 0.456, 10.348], [2.478, 3.793, 18.43], [9.112, 3.941, 13.965], [8.826, 7.21, 16.536], [7.229, 7.735, 14.832], [3.307, 3.814, 14.748], [6.571, 2.467, 17.763], [8.007, 0.722, 14.454], [3.0, 5.476, 12.017], [4.789, 2.198, 12.166]]}, "run_times": ["melt and quench of 2 cells with the learned potential PET-MAD, 64 runs (157 atoms): 1,968 to 5,883 s each on 4 vCPUs (AMD EPYC, Intel Xeon).", "r²SCAN relaxation, 127 runs (157 atoms): 94 to 970 s each on 16 vCPUs (AMD EPYC, Intel Xeon).", "HSE06 single point, 4 runs (157 atoms): 369 to 795 s each on 16 vCPUs (AMD EPYC, Intel Xeon)."]}